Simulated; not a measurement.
{"formula": "In6Sn8S19", "space_group": "P1", "property": "Mössbauer parameters", "of": {"nucleus": "119Sn"}, "method": {"name": "r²SCAN", "program": "dft", "known_error": "In our tests its isomer shifts missed 27 measured ones by 0.12 mm/s on average, and its splittings were typically a quarter off, and too large for tin(II)."}, "notes": ["The parameters are for atoms at rest. Velocities are for the γ ray of 23.87 keV. The splitting has the sign of eQVzz, for the excited level's tabulated quadrupole moment Q of −132 mb (Stone, IAEA, INDC(NDS)-0833, 2021). A site's number counts its element's sites in the structure's order.", "The isomer shift is against CaSnO₃ or SnO₂, from the density at the nucleus by a straight line that is fitted to the measured shifts of 27 sites. How well it ranks similar crystals hasn't been tested.", "Spin–orbit coupling is left out, which can move the gradients at and beside In and Sn. In our tests it moved some heavy elements' by next to nothing, and Bi's in Bi₂Se₃ by over half.", "Where the asymmetry is near 1, the signs and Vzz's axis say little."], "structure": {"cell": {"a": 3.847, "b": 14.985, "c": 15.052, "alpha": 62.83, "beta": 83.24, "gamma": 82.57}, "sites": [["In", "1a", 0, 0, 0], ["In", "1a", 0.0483, 0.7154, 0.2246], ["In", "1a", 0.2321, 0.2015, 0.3478], ["In", "1a", 0.2779, 0.7511, 0.7063], ["In", "1a", 0.422, 0.9365, 0.2467], ["In", "1a", 0.6258, 0.7792, 0.9765], ["Sn", "1a", 0.3106, 0.2611, 0.0542], ["Sn", "1a", 0.3547, 0.3155, 0.7573], ["Sn", "1a", 0.4743, 0.6398, 0.4863], ["Sn", "1a", 0.5797, 0.0835, 0.7337], ["Sn", "1a", 0.7076, 0.4021, 0.4761], ["Sn", "1a", 0.7084, 0.4535, 0.1864], ["Sn", "1a", 0.7626, 0.9666, 0.5192], ["Sn", "1a", 0.8076, 0.5136, 0.8762], ["S", "1a", 0.0383, 0.2271, 0.6719], ["S", "1a", 0.0982, 0.9101, 0.8869], ["S", "1a", 0.1364, 0.6632, 0.085], ["S", "1a", 0.1677, 0.3868, 0.3275], ["S", "1a", 0.2154, 0.9433, 0.644], ["S", "1a", 0.2672, 0.4613, 0.0087], ["S", "1a", 0.3108, 0.0074, 0.3828], ["S", "1a", 0.3468, 0.5592, 0.7475], ["S", "1a", 0.4812, 0.1183, 0.8974], ["S", "1a", 0.5229, 0.8603, 0.111], ["S", "1a", 0.5657, 0.5991, 0.3274], ["S", "1a", 0.6939, 0.1511, 0.4776], ["S", "1a", 0.7328, 0.7018, 0.8451], ["S", "1a", 0.7786, 0.2632, 0.2089], ["S", "1a", 0.8265, 0.7804, 0.5764], ["S", "1a", 0.8728, 0.3306, 0.9016], ["S", "1a", 0.9109, 0.0547, 0.1401], ["S", "1a", 0.9484, 0.8056, 0.3358], ["S", "1a", 1.0098, 0.4948, 0.5538]], "relaxed_in": "r²SCAN", "starting_structure": "a calculated one from the Materials Project"}, "values": {"sites": {"Sn1": {"isomer_shift_mm_per_s": 3.8, "quadrupole_splitting_mm_per_s": 0.66, "Vzz_1e21_V_per_m2": -7.8, "asymmetry": 0.31, "Vzz_axis": "at 48° to its shortest bond (to S)"}, "Sn2": {"isomer_shift_mm_per_s": 3.71, "quadrupole_splitting_mm_per_s": 0.76, "Vzz_1e21_V_per_m2": -8.04, "asymmetry": 0.95, "Vzz_axis": "at 27° to its shortest bond (to S)"}, "Sn3": {"isomer_shift_mm_per_s": 3.66, "quadrupole_splitting_mm_per_s": 0.76, "Vzz_1e21_V_per_m2": -8.9, "asymmetry": 0.38, "Vzz_axis": "at 39° to its shortest bond (to S)"}, "Sn4": {"isomer_shift_mm_per_s": 3.66, "quadrupole_splitting_mm_per_s": 0.78, "Vzz_1e21_V_per_m2": -9.13, "asymmetry": 0.44, "Vzz_axis": "at 49° to its shortest bond (to S)"}, "Sn5": {"isomer_shift_mm_per_s": 3.67, "quadrupole_splitting_mm_per_s": 1.13, "Vzz_1e21_V_per_m2": -12.9, "asymmetry": 0.55, "Vzz_axis": "at 16° to its shortest bond (to S)"}, "Sn6": {"isomer_shift_mm_per_s": 3.62, "quadrupole_splitting_mm_per_s": 0.95, "Vzz_1e21_V_per_m2": -11.2, "asymmetry": 0.39, "Vzz_axis": "at 50° to its shortest bond (to S)"}, "Sn7": {"isomer_shift_mm_per_s": 1.2, "quadrupole_splitting_mm_per_s": 0.85, "Vzz_1e21_V_per_m2": -9.98, "asymmetry": 0.42, "Vzz_axis": "towards a neighbouring S"}, "Sn8": {"isomer_shift_mm_per_s": 1.22, "quadrupole_splitting_mm_per_s": 0.24, "Vzz_1e21_V_per_m2": -2.55, "asymmetry": 0.89, "Vzz_axis": "at 87° to its shortest bond (to S)"}}, "mean_isomer_shift_mm_per_s": 3.07}, "ground_state": {"method": "r²SCAN", "program": "dft", "energy_above_hull_meV_per_atom": 22, "magnetic_order": "none"}, "notes_on_the_results": {"notes": ["By Löwdin's projections, Sn5's valence shell holds 1.85 s and 1.62 p electrons, of which the p orbital along the axis of Vzz holds 0.60 electrons, and the two across it 0.51 each on average; Sn6's valence shell holds 1.85 s and 1.64 p electrons, of which the p orbital along the axis of Vzz holds 0.63 electrons, and the two across it 0.51 each on average; Sn7's valence shell holds 1.18 s and 1.95 p electrons, of which the p orbital along the axis of Vzz holds 0.67 electrons, and the two across it 0.64 each on average. These counts move charge from anions to cations, so they compare only between sites with like neighbours, and to about 0.03 electron. In our tests an imbalance of under 0.2 electron followed the gradient poorly. In a few test crystals an s electron was worth about +3.6 mm/s of shift, and a p electron −0.4.", "The remaining notes are on the crystal's structure and ground state.", "At its size, the gap in r²SCAN is typically 20 to 40% too narrow, by our tests, and can be under half the real one."]}, "run_times": {"this_property": ["r²SCAN single point with electric field gradients (33 atoms, 60 k-points): 46 s on 16 vCPUs (AMD EPYC).", "r²SCAN single point (33 atoms, 60 k-points): 74 s on 16 vCPUs (AMD EPYC).", "Together these used 32 vCPU-minutes."]}}